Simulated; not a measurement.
{"title": "A matched pair for the selective deposition of HfO₂: HfCl₄, with EtOH as the inhibitor, on TiSi₂(001) and on SiO₂", "precursor": "HfCl₄ [hafnium tetrachloride]", "inhibitor": "EtOH [ethanol]", "co-reactant": "H₂O [water]", "series": ["Selective deposition: HfCl₄ [hafnium tetrachloride], after EtOH [ethanol], on two surfaces. The first is each member in turn, and the second is amorphous SiO₂ with 4.1 OH per nm²", "Selective deposition: HfCl₄ [hafnium tetrachloride], after each inhibitor, on two surfaces. The first is bare C54-TiSi₂(001), and the second is amorphous SiO₂ with 4.1 OH per nm²"], "method": "Plane-wave PAW DFT, on periodic slabs. Learned potentials quenched any glass and proposed the poses and paths, and r²SCAN+rVV10 refined the lowest, so it gives the structures, bond lengths and charges. The other functionals' energies are single points on those structures, with hybrids only where the slab has a gap. A lower pose or path may exist, and only a few sorts of first reaction were searched. On a layer those were up to three sorts at what is left of the surface, and one attack on the inhibitor.", "known_errors": "Such calculations failed our test of whether they predict a measured selectivity. A kinetic rule, which we fixed beforehand, turned their energies into a call of growth on one surface, on the other, or with no selectivity. It was right for 22 of 50 published cases (44%), where always saying “no selectivity” is right for 25. Of the 25 selective cases it got 6 and had 3 backwards, and it called 9 of the other 25 selective. Where all the functionals agreed it was right for 19 of 38. On 24 further cases it got 11, as does that same guess. This tests the slabs, the energies and that rule together, and says nothing of any one energy's accuracy. The simpler comparisons of rates that are given here weren't tested themselves, and neither they nor the methods' agreement should be read as a forecast of whether or where a film grows. Each surface is one small, ideal patch, which is taken to stay as it is. A rate is that of the most reactive site that was found, however scarce, so a face with few such sites can seem as reactive as one with many. Steps, grain boundaries, dirt, later reactions, the precursor's decomposition in the gas and the growth of nuclei are left out, so a ratio of first steps' rates isn't a film's selectivity. This method's transition states missed our check against measurements: r²SCAN+rVV10 put 18 of 19, mostly of small molecules on silicon and metals, lower against the gas than experiments do, and was off by 0.38 eV on average (76% of their mean size, or 3.7 decades in a rate at 250 °C), and rev-vdW-DF2 by 0.30 eV (59%). A second check judged r²SCAN+rVV10's mean errors by pass marks that we fixed beforehand. Its measurements are mostly of small molecules, and its desorptions mostly of weakly bound ones, near 200 K. The 55 free-energy barriers to desorption from metals were 22% off, mostly too high, which passes, but is no better than guessing one value for all (rev-vdW-DF2 was 30% off, mostly too low, and misses). Without Au and Ag r²SCAN+rVV10's error is 32%, which would miss. The 31 on bare oxides and graphite were 18% off, which passes (rev-vdW-DF2 was 29% off, and misses). The 20 prefactors of desorption were 1.5 decades off, mostly too high, which only just passes, but is no better than guessing one value for all. The 16 free-energy barriers to a first reaction on metals were 26% off, mostly too low, which misses (rev-vdW-DF2 was 26% off, mostly too low, and misses). The 14 free-energy barriers to a layer's decomposition on metals were 51% off, mostly too high, which misses, and is no better than guessing one value for all (rev-vdW-DF2 was 50% off, and misses). The worst was four times too high, in a perfect layer that left its fragments no free site, and 3 more layers gave no value. The 10 chances that a precursor reacts at a collision were 4.2 decades off, too high in 8, which misses, and is no better than guessing one value for all (rev-vdW-DF2 was 4.0 decades off, too high in 8, and misses). About half of those references are our estimates from the dose that saturates a face, whereas the calculation is for its best site. The 12 chances that H₂ or CH₄ reacts at a collision with a metal were 1.6 decades off, too high in 12, which passes (rev-vdW-DF2 was 1.0 decades off, too high in 10, and passes). The 43 full layers' densities were 27% off, which misses. On metals the outcome was right for 42 of 43 molecules that react on heating, and 18 of 27 that leave whole, which misses. Another 5 of its slowest cases hadn't ended. No rate was checked for a precursor of Mo, Ru or Hf, on a native oxide, or for any precursor on a layer. The TiSi₂(001) slab isn't in its lowest form. The values here count from the slab as it was prepared, unless they say otherwise. We didn't test whether a state has taken a lower form. The SiO₂ slab isn't in its lowest form. The values here count from the slab as it was prepared, unless they say otherwise.", "definitions": "Energies are electronic ones, in eV, with no zero-point term. A binding energy, a top and a reaction energy count from the surface and the molecule apart, and are negative where they lie lower. A reaction's top is its highest saddle, or what stands in for one, and its products may lie higher still. Its barrier is that top above the whole molecule's bound state, as it's given. No barrier was searched between that state and the gas or a path's start, so the desorption barrier is taken as the binding's size. A reaction's values are those of the site where its path was followed, and its product may lie lower at another. A table of the fastest reaction's rates takes each method's own fastest at each temperature. But on a layer each reaction's way in from the gas was followed too, and gives the top where it's the harder step. A layer's loss counts from the intact layer, with any co-reactant apart. It's that of one of the better-held molecules, so a weaker one may go sooner, and the last ones later. A method that has no value for it is given r²SCAN+rVV10's in the fates. Those and the uptakes are a freshly dosed layer's, before any co-reactant. A star marks what is bound to the surface, and ·H a molecule or ligand that has taken up a hydrogen.", "rates": {"about": "Rates are by transition-state theory, from each named method's energies on r²SCAN+rVV10's structures, with a value for each temperature. The spread is the range of the methods' logarithms. rev-vdW-DF2 and optB88-vdW are close kin, so their agreement shows little. Gases are ideal, with their translation, rigid rotation, symmetry number and spin. Calculated vibrations are r²SCAN+rVV10's harmonic ones, of the whole molecule and of the surface's light atoms that it engages. A small imaginary one counts as real, and any under 50 cm⁻¹ is raised to that. Vibrations from the clean face are r²SCAN+rVV10's harmonic ones for the same sort of state without the inhibitor, so they leave out any entropy that crowding takes. Estimated vibrations come from a rule of ours, which turns a gas's rigid motions into soft vibrations and is fitted to calculated ones, so their prefactors are only typical ones. On 919 calculated states, most of them outside that fit, it misses the free energy's thermal part by 12% on average (about 13-fold in a rate at 280 °C), and by far more with bulky ligands, so it's shifted to match a like calculated state where there is one. Every site is taken to cover 0.2 nm², to match the calculated one, to ignore its neighbours and to trap each molecule that strikes it while it's empty. Desorption follows from that by detailed balance. “At once” marks a constant over kT/h, about 10¹³ s⁻¹, where this theory fails and no spread is given. A reaction's rate is how fast an unreacted site is converted for good, if that were its only reaction. A product can fall back until its by-product leaves, or until a further step uses it up, which is assumed to take a second. Only the time that a site spends unreacted is counted, so a rate can exceed that step's. A layer's group that leaves as a molecule counts as lost only once it's in the gas. An H atom that splits off an arriving molecule on a metal is assumed not to return. The rate includes the wait for a molecule, so it can't exceed the collisions, and methods that all reach that limit may still differ on the barrier. Tunnelling, other conformers and a weakly bound molecule's free gliding are left out, so the spread isn't the whole error. These are single steps on an ideal face, and not rates of growth.", "celsius": [150, 250, 350], "pressures_Pa": {"precursor": 10, "inhibitor": 100, "co-reactant": 100}}, "surfaces": {"TiSi₂(001)": {"is": "bare C54-TiSi₂(001)", "note": "This four-layer slab takes a slight (2×1) distortion, which is calculated and not a measured one.", "work_function_eV": {"r²SCAN+rVV10": 3.84}}, "SiO₂": {"is": "amorphous SiO₂ with 4.1 OH per nm²", "note": "This is one patch of 1.5 nm² of one glass, whose sites differ from each other and from other patches'. It has strained small rings, and hollows about 5 Å deep.", "slab's_band_edges_from_the_vacuum_eV": {"r²SCAN+rVV10": {"highest_filled": -8.15, "lowest_empty": -1.93}, "HSE06-D3(BJ)": {"highest_filled": -9.09, "lowest_empty": -1.75}}}}, "precursor_on_the_clean_surfaces": {"TiSi₂(001)": {"cell": "1.57 nm², 96 atoms before the gas, 3×3 k-points and 510 eV", "whole_molecule": {"held_by": "2 bonds between its Hf and the face's Si and 3 bonds between its Cl and the face's Ti", "shortest_distances_Å": {"its Hf to the face's Si": 2.61, "its Cl to the face's Ti": 2.43}, "its_most_stretched_bond": "Hf–Cl, by 18%", "bader_charge_of_the_bound_molecule_e": -0.84, "binding_energy_eV": {"r²SCAN+rVV10": -3.52, "rev-vdW-DF2": -3.29, "optB88-vdW": -3.3, "spread": "0.23 eV (7%)"}, "vibrations": "calculated", "desorption": {"log10_prefactor_per_second_at_250_C": 18.0, "log10_rate_constant_per_second": {"r²SCAN+rVV10": [-22.5, -14.7, -9.5], "rev-vdW-DF2": [-19.8, -12.6, -7.7], "optB88-vdW": [-19.9, -12.6, -7.7], "spread": [2.7, 2.1, 1.8]}}}, "fastest_reaction_by_r²SCAN+rVV10_at_250_C": {"equation": "HfCl₄ → HfCl₃* + Cl*", "doubts": ["Some of these results are doubtful; see the notes after them."], "sort": "scission of its Hf–Cl bond", "lengths_at_its_top_Å": {"Hf–Cl, parting": 4.05}, "bader_charge_of_the_gas's_atoms_at_its_end_e": -1.03, "reaction_energy_eV": {"r²SCAN+rVV10": -3.41, "rev-vdW-DF2": -3.22, "optB88-vdW": -3.22, "spread": "0.19 eV (6%)"}, "vibrations": "calculated and estimated", "log10_prefactor_per_second_at_250_C": 13.5, "notes_on_the_results": {"doubts": ["By r²SCAN+rVV10 at 250 °C its product mostly falls back, so its rate rests on the assumed further step, and would be higher if that is quicker, as when its parts move apart on the metal or one of them desorbs.", "Its product is only a shoulder just past the saddle, and no settled form of it was found.", "Its top has no imaginary vibration among the atoms that were moved, so it's very flat, or needs more of the face to move.", "Its saddle is very loose, or another motion's."]}}}, "SiO₂": {"cell": "1.45 nm², 101 atoms before the gas, 1×1 k-points and 540 eV", "whole_molecule": {"held_by": "2 bonds between its Hf and the face's O and 2 hydrogen bonds between its Cl and the face's H", "shortest_distances_Å": {"its Hf to the face's O": 2.32, "its Cl to the face's H": 2.36}, "its_most_stretched_bond": "Hf–Cl, by 6%", "bader_charge_of_the_bound_molecule_e": -0.04, "binding_energy_eV": {"r²SCAN+rVV10": -1.32, "rev-vdW-DF2": -1.03, "optB88-vdW": -1.28, "HSE06-D3(BJ)": -1.36, "ωB97M-V": -1.44, "spread": "0.41 eV (31%)"}, "vibrations": "calculated", "desorption": {"log10_prefactor_per_second_at_250_C": 17.4, "log10_rate_constant_per_second": {"r²SCAN+rVV10": [3.0, 5.7, 7.6], "rev-vdW-DF2": [6.4, 8.5, 9.9], "optB88-vdW": [3.5, 6.2, 8.0], "HSE06-D3(BJ)": [2.5, 5.4, 7.3], "ωB97M-V": [1.6, 4.6, 6.7], "spread": [4.8, 3.9, 3.2]}}}, "fastest_reaction_by_r²SCAN+rVV10_at_250_C": {"equation": "O–H* + HfCl₄ → O–HfCl₃* + HCl", "sort": "exchange of its Cl with the face's O–H", "lengths_at_its_top_Å": {"O–H, parting": 1.39, "H–Cl, forming": 1.43, "Hf–O, forming": 2.1}, "reaction_energy_with_the_by_product_in_the_gas_eV": {"r²SCAN+rVV10": -0.56, "rev-vdW-DF2": -0.43, "optB88-vdW": -0.59, "HSE06-D3(BJ)": -0.66, "ωB97M-V": -0.67, "spread": "0.24 eV (43%)"}, "desorption_barrier_of_the_by_product_eV": {"r²SCAN+rVV10": 0.5, "rev-vdW-DF2": 0.4, "optB88-vdW": 0.49, "HSE06-D3(BJ)": 0.43, "ωB97M-V": 0.49, "spread": "0.10 eV (20%)"}, "vibrations": "calculated", "log10_prefactor_per_second_at_250_C": 12.5}}}, "inhibitor_on_the_clean_surfaces": {"TiSi₂(001)": {"cell": "1.57 nm², 96 atoms before the gas, 3×3 k-points and 540 eV", "whole_molecule": {"held_by": "1 bond between its O and the face's Ti", "shortest_distances_Å": {"its O to the face's Ti": 2.13}, "bader_charge_of_the_bound_molecule_e": -0.01, "binding_energy_eV": {"r²SCAN+rVV10": -1.24, "rev-vdW-DF2": -1.15, "optB88-vdW": -1.2, "spread": "0.09 eV (7%)"}, "vibrations": "calculated", "desorption": {"log10_prefactor_per_second_at_250_C": 16.2, "log10_rate_constant_per_second": {"r²SCAN+rVV10": [2.7, 5.3, 7.1], "rev-vdW-DF2": [3.8, 6.2, 7.8], "optB88-vdW": [3.2, 5.7, 7.4], "spread": [1.1, 0.9, 0.7]}}}, "fastest_reaction_by_r²SCAN+rVV10_at_250_C": {"equation": "EtOH → OEt* + H*, by O–H scission", "doubts": ["Some of these results are doubtful; see the notes after them."], "sort": "scission of its O–H bond", "lengths_at_its_top_Å": {"O–H, parting": 1.3}, "bader_charge_of_the_gas's_atoms_at_its_end_e": -1.24, "vibrations": "calculated", "log10_prefactor_per_second_at_250_C": 12.9, "notes_on_the_results": {"doubts": ["Its reaction energy is that of a lower form of the product, to which no way was calculated."]}}, "other_reactions": [{"equation": "EtOH → C₂H₅O* + H*, by C–H scission, with further changes of bonds", "notes_on_the_results": {"doubts": ["Bonds other than its own changed too, and the energies include that."]}}]}, "SiO₂": {"cell": "1.45 nm², 101 atoms before the gas, 1×1 k-points and 540 eV", "whole_molecule": {"held_by": "1 hydrogen bond between its O and the face's H and 1 hydrogen bond between its H and the face's O", "shortest_distances_Å": {"its O to the face's H": 1.59, "its H to the face's O": 1.91}, "bader_charge_of_the_bound_molecule_e": 0.04, "binding_energy_eV": {"r²SCAN+rVV10": -1.0, "rev-vdW-DF2": -0.98, "optB88-vdW": -1.11, "HSE06-D3(BJ)": -1.01, "ωB97M-V": -0.96, "spread": "0.15 eV (15%)"}, "vibrations": "calculated", "desorption": {"log10_prefactor_per_second_at_250_C": 17.0, "log10_rate_constant_per_second": {"r²SCAN+rVV10": [6.3, 8.3, 9.7], "rev-vdW-DF2": [6.5, 8.5, 9.9], "optB88-vdW": [5.0, 7.3, 8.8], "HSE06-D3(BJ)": [6.1, 8.2, 9.6], "ωB97M-V": [6.7, 8.7, 10.0], "spread": [1.7, 1.4, 1.2]}}}, "fastest_reaction_by_r²SCAN+rVV10_at_250_C": {"equation": "OH* + EtOH → OEt* + H₂O", "doubts": ["Some of these results are doubtful; see the notes after them."], "sort": "condensation of its O–H with the face's O–H group", "lengths_at_its_top_Å": {"O–H, parting": 1.16, "Si–O, forming": 1.79, "H–O, forming": 1.18}, "reaction_energy_with_the_by_product_in_the_gas_eV": {"r²SCAN+rVV10": -0.16, "rev-vdW-DF2": -0.16, "optB88-vdW": -0.21, "HSE06-D3(BJ)": -0.16, "ωB97M-V": -0.19, "spread": "0.05 eV (31%)"}, "desorption_barrier_of_the_by_product_eV": "The products lie under 0.1 eV higher apart than where the path ended, which may be a strained state.", "vibrations": "calculated", "log10_prefactor_per_second_at_250_C": 11.5, "notes_on_the_results": {"doubts": ["A stretch of its way has no located saddle, and a higher one may lie there.", "One of its bonds parts where no saddle was located, so its saddle is that of another stage."]}}, "other_reactions": [{"equation": "EtOH → OEt* + H*, by O–H scission, opening one of the face's Si–O bonds", "notes_on_the_results": {"doubts": ["At 250 °C its product mostly falls back.", "A path with a saddle 0.37 eV lower was passed over, for its poorer product or its other stages."]}}]}}, "inhibitor_layers": {"TiSi₂(001)": {"form": "a layer of C₂H₅O and H from EtOH, held by O–Ti bonds (EtOH → C₂H₅O* + H*)", "molecules_in_the_cell": 8, "molecules_per_nm2": 5.1, "height_Å": 4.8, "bonds_to_the_face": {"O–Ti": {"for_each_molecule": 1.0, "mean_Å": 1.8}}, "share_of_the_face_hidden_from_above": 0.94, "widest_opening_from_above_Å": 0.9, "widest_opening_with_one_missing_Å": 1.5, "energy_of_adding_the_first_eV": {"r²SCAN+rVV10": -2.1, "rev-vdW-DF2": -2.06, "optB88-vdW": -2.13, "spread": "0.07 eV (3%)"}, "loss_by_heat": {"equation": "C₂H₅O* → C₂H₄ + OH*", "doubts": ["Some of these results are doubtful; see the notes after them."], "reaction_energy_with_the_by_product_in_the_gas_eV": {"r²SCAN+rVV10": 1.2, "rev-vdW-DF2": 1.17, "optB88-vdW": 1.27, "spread": "0.10 eV (8%)"}, "vibrations": "calculated", "log10_rate_per_molecule_per_second": {"rev-vdW-DF2": [-4.2, 1.3], "optB88-vdW": [-4.4, -1.1, 1.1]}, "notes_on_the_results": {"doubts": ["The layer is crowded, in that its weakest molecule gains 1.0 eV less than a lone one in r²SCAN+rVV10. Any one molecule's loss can relieve that, so a fast loss may only thin the layer."]}}, "loss_by_H₂O": {"equation": "C₂H₅O* + H₂O → EtOH + OH*", "doubts": ["Some of these results are doubtful; see the notes after them."], "note": "In r²SCAN+rVV10 its top is crossed far faster than this, and the rate is set by the escape of what leaves.", "reaction_energy_with_the_by_product_adsorbed_eV": {"r²SCAN+rVV10": -0.62, "rev-vdW-DF2": -0.42, "optB88-vdW": -0.41, "spread": "0.21 eV (34%)"}, "reaction_energy_with_the_by_product_in_the_gas_eV": {"r²SCAN+rVV10": 0.47, "rev-vdW-DF2": 0.51, "optB88-vdW": 0.65, "spread": "0.18 eV (38%)"}, "vibrations": "calculated", "log10_rate_per_molecule_per_second": {"r²SCAN+rVV10": [0.6, 1.6, 2.2], "rev-vdW-DF2": [0.2, 1.2, 1.9], "optB88-vdW": [-1.6, -0.2, 0.7], "spread": [2.2, 1.8, 1.5]}, "notes_on_the_results": {"doubts": ["Bonds changed as its surface was relaxed, so that may differ from its description.", "Its saddle is very loose, or another motion's.", "Bonds other than its own changed too, and the energies include that.", "The layer is crowded, in that its weakest molecule gains 1.0 eV less than a lone one in r²SCAN+rVV10. Any one molecule's loss can relieve that, so a fast loss may only thin the layer."]}}}, "SiO₂": {"form": "a layer of C₂H₅O from EtOH, held by O–Si bonds, in place of some of the face's OH (EtOH + OH* → C₂H₅O* + H₂O)", "molecules_in_the_cell": 5, "molecules_per_nm2": 3.4, "height_Å": 2.1, "bonds_to_the_face": {"O–Si": {"for_each_molecule": 1.0, "mean_Å": 1.61}}, "hydrogen_bonds": {"the face's O–H to its O": {"for_each_molecule": 0.2, "mean_Å": 2.04}}, "share_of_the_face_hidden_from_above": 0.62, "widest_opening_from_above_Å": 4.2, "widest_opening_with_one_missing_Å": 4.8, "face's_protons_left_in_the_cell": {"O–H": 1}, "energy_of_adding_the_first_eV": {"r²SCAN+rVV10": -0.2, "rev-vdW-DF2": -0.21, "optB88-vdW": -0.29, "HSE06-D3(BJ)": -0.23, "ωB97M-V": -0.24, "spread": "0.09 eV (45%)"}, "loss_by_heat": {"equation": "C₂H₅O* + H* → EtOH", "doubts": ["Some of these results are doubtful; see the notes after them."], "reaction_energy_with_the_by_product_in_the_gas_eV": {"r²SCAN+rVV10": 2.22, "rev-vdW-DF2": 2.04, "optB88-vdW": 2.22, "HSE06-D3(BJ)": 2.13, "ωB97M-V": 2.23, "spread": "0.19 eV (9%)"}, "vibrations": "calculated", "log10_rate_per_molecule_per_second": {"r²SCAN+rVV10": [-8.2, -3.4, -0.4], "rev-vdW-DF2": [-6.0, -1.8, 0.8], "optB88-vdW": [-8.2, -3.4, -0.2], "HSE06-D3(BJ)": [-7.1, -2.7, 0.0], "ωB97M-V": [-8.3, -3.6, -0.7], "spread": [2.3, 1.8, 1.5]}, "notes_on_the_results": {"doubts": ["Another proposed path, which might be lower, came to nothing in DFT.", "The step C₂H₅O* + H* → EtOH uses up a cell's 1 remaining acidic H, so by itself it can take at most 1 of its 5 molecules, and only thins the layer."]}}, "loss_by_H₂O": {"equation": "C₂H₅O* + H₂O → EtOH + OH*", "doubts": ["Some of these results are doubtful; see the notes after them."], "reaction_energy_with_the_by_product_in_the_gas_eV": {"r²SCAN+rVV10": 0.12, "rev-vdW-DF2": 0.15, "optB88-vdW": 0.23, "HSE06-D3(BJ)": 0.16, "ωB97M-V": 0.18, "spread": "0.11 eV (92%)"}, "vibrations": "calculated", "log10_rate_per_molecule_per_second": {"r²SCAN+rVV10": [-9.5, -7.3, -5.9], "rev-vdW-DF2": [-9.6, -7.4, -5.9], "optB88-vdW": [-9.4, -7.3, -5.8], "HSE06-D3(BJ)": [-11.0, -8.6, -6.9], "ωB97M-V": [-10.9, -8.4, -6.8], "spread": [1.6, 1.3, 1.1]}, "notes_on_the_results": {"doubts": ["Another proposed path, which might be lower, came to nothing in DFT."]}}, "notes_on_the_results": {"doubts": ["By r²SCAN+rVV10 this form wouldn't be taken up in 100 s at 100 Pa and then stay for a second, between 100 and 300 °C, so the layer may not form."]}}}, "precursor_on_a_full_layer": {"TiSi₂(001)": {"note": "These take the layer as given, though r²SCAN+rVV10 doesn't show it to stay at 350 °C.", "cell": "1.57 nm², with 168 atoms in the slab and its layer, 2×2 k-points and a cutoff of 540 eV", "whole_molecule": {"held_by": "no bond or hydrogen bond, going by distances", "shortest_distances_Å": {"its Cl to an inhibitor's H": 2.95}, "height_of_its_Hf_above_the_undisturbed_layer's_highest_heavy_atom_Å": 3.0, "bader_charge_of_the_bound_molecule_e": 0.01, "binding_energy_eV": {"r²SCAN+rVV10": -0.35, "rev-vdW-DF2": -0.31, "optB88-vdW": -0.47, "spread": "0.16 eV (46%)"}, "vibrations": "estimated", "desorption": {"log10_rate_constant_per_second": {"r²SCAN+rVV10": ["at once", "at once", "at once"], "rev-vdW-DF2": ["at once", "at once", "at once"], "optB88-vdW": [12.3, "at once", "at once"]}}}, "fastest_reaction_by_r²SCAN+rVV10_at_250_C": {"equation": "[C₂H₅O]* + HfCl₄ → Cl* + [C₂H₅O]HfCl₃, where the inhibitor's group is in square brackets", "doubts": ["Some of these results are doubtful; see the notes after them."], "sort": "an attack at the O that anchors the inhibitor, with a ligand going to the face's Si", "lengths_at_its_top_Å": {"Hf–Cl, parting": 3.01, "Hf–O, forming": 2.14}, "reaction_energy_with_the_by_product_in_the_gas_eV": {"r²SCAN+rVV10": -0.24, "rev-vdW-DF2": -0.28, "optB88-vdW": -0.2, "spread": "0.08 eV (33%)"}, "vibrations": "estimated", "log10_prefactor_per_second_at_250_C": 11.9, "notes_on_the_results": {"doubts": ["The surface without what leaves was built afresh from the undisturbed layer, which gave a lower form than the search's own. No path to that form was searched."]}}}, "SiO₂": "It wasn't calculated, since this layer isn't shown to stay at any of these temperatures, by any of the methods."}, "precursor_on_a_layer_with_one_molecule_missing": {"TiSi₂(001)": {"note": "These take the layer as given, though r²SCAN+rVV10 doesn't show it to stay at 350 °C.", "cell": "1.57 nm², with 159 atoms in the slab and its layer, 2×2 k-points and a cutoff of 540 eV", "not_searched": ["No further reaction was searched, since in the learned potential the precursor reacts freely with the face itself."], "whole_molecule": {"held_by": "no bond or hydrogen bond, going by distances", "shortest_distances_Å": {"its Cl to the face's Ti": 3.7}, "height_of_its_Hf_above_the_undisturbed_layer's_highest_heavy_atom_Å": 1.5, "bader_charge_of_the_bound_molecule_e": -0.02, "binding_energy_eV": {"r²SCAN+rVV10": -0.57, "rev-vdW-DF2": -0.5, "optB88-vdW": -0.71, "spread": "0.21 eV (37%)"}, "vibrations": "estimated", "desorption": {"log10_prefactor_per_second_at_250_C": 16.5, "log10_rate_constant_per_second": {"r²SCAN+rVV10": [11.0, 12.1, 12.8], "rev-vdW-DF2": [11.9, 12.8, "at once"], "optB88-vdW": [9.4, 10.7, 11.6], "spread": [2.5, 2.1, null]}}}}, "SiO₂": "It wasn't calculated, since this layer isn't shown to stay at any of these temperatures, by any of the methods."}, "comparison": {"about": "These are calculated steps on ideal slabs, and no forecast of whether or where a film grows, even where the methods agree. A rule that we built on such steps called 22 of 50 published cases of selective deposition rightly (44%), where always saying “no selectivity” gets 25. What follows comes from the same states as the rates above. The precursor's uptake is how often an empty site gains it for at least a second. Where the bound molecule stays that long, every collision is assumed to count, less any that a calculated saddle before that state turns back. Otherwise it's the collisions times the chance of its likeliest reaction that leaves its central atom there. It has a range where a product can fall back or carry that atom off, or where the whole molecule, if it ignored its neighbours, would fill most sites but leaves within a second, as the further step that uses that state up takes a second or no time. Where r²SCAN+rVV10 has a by-product leave within that second, its calculated exit is the further step, and gives no range. By our own criterion the inhibitor stays where a lone molecule takes the layer's form within 100 s at 100 Pa, and then can't return to the gas within a second. A form that loses an H to a metal, or an acidic one to a bare metallic nitride's N or a metal's adsorbed O (whose hop to the metal is assumed), stays instead unless it's over 0.2 eV uphill in free energy, with that H adsorbed or gone as H₂ at 0.1 Pa, and always where we lack the H's energy. The layer is then taken to be complete, unless heat removes one of its molecules, or takes one over the top of a scission on a metal (other than a β hydrogen's), within a second, which may only thin it, and the precursor then has no rate. Nor has it where a form that wouldn't last crosses such a top, or loses one of two fragments other than H, sooner than it returns to the gas. Otherwise, where no form stays the surface is taken to be clean, though a few molecules may still break there, and where only another form does, whose layer wasn't calculated, the precursor has no rate. A layer is full by our own cut-off on what a further molecule gains, and a missing molecule's site is as it was before the inhibitor came. Further bonds, cross-links and reactions of a molecule's leftover ligands are left out, and only a few sorts of loss were searched. A form that has given off a by-product is assumed not to return, though on a hydroxylated oxide it might, by taking a neighbouring OH's proton.", "the_inhibitor's_fate": {"TiSi₂(001)": {"rev-vdW-DF2": ["stays", "stays unless it decomposes", "thins or decomposes"], "optB88-vdW": ["stays", "stays unless it decomposes", "thins or decomposes"]}, "SiO₂": {"r²SCAN+rVV10": ["reacts too slowly to stay", "reacts too slowly to stay", "reacts too slowly to stay"], "rev-vdW-DF2": ["reacts too slowly to stay", "reacts too slowly to stay", "reacts too slowly to stay"], "optB88-vdW": ["reacts too slowly to stay", "reacts too slowly to stay", "reacts too slowly to stay"], "HSE06-D3(BJ)": ["reacts too slowly to stay", "reacts too slowly to stay", "reacts too slowly to stay"], "ωB97M-V": ["reacts too slowly to stay", "reacts too slowly to stay", "reacts too slowly to stay"]}}, "log10_of_the_precursor's_uptake_on_TiSi₂(001)_over_that_on_SiO₂": {"without the inhibitor": {"r²SCAN+rVV10": [0.0, 0.0, 0.0], "rev-vdW-DF2": [0.1, 0.4], "optB88-vdW": [0.0, 0.0, 0.1]}}, "at_250_C": {"without the inhibitor": "By r²SCAN+rVV10, on TiSi₂(001) the precursor binds by 3.5 eV and stays, and is assumed to be taken up at every collision, which is an upper limit, as any barrier on its way in is left out. On SiO₂ the precursor is taken up by reacting (O–H* + HfCl₄ → O–HfCl₃* + HCl), at about 10^4 s⁻¹. Its calculated uptake is within tenfold on the two by all 3 methods. It's over 1 s⁻¹ on both by all 3 methods."}}, "run_times": {"about": "Measured hours of all the calculations that this pair draws on, most of which other records share. A card is a GPU.", "programs": ["dft", "dft", "PET-MAD-S 1.6.0", "simple-dftd3 1.7"], "r²SCAN+rVV10": {"core_hours": 1656.52}, "rev-vdW-DF2": {"core_hours": 128.3}, "optB88-vdW": {"core_hours": 136.06}, "HSE06-D3(BJ)": {"core_hours": 0.42, "card_hours": 0.12}, "ωB97M-V": {"core_hours": 1.17, "card_hours": 0.24}, "searches, and other runs": {"core_hours": 732.47, "card_hours": 0.2}}}